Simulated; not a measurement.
{"formula": "GeSe", "space_group": "Fm-3m", "property": "core-level shift in X-ray photoemission", "of": {"line": "Ge 3d", "reference": "germanium, in space group 227"}, "method": {"name": "r²SCAN without spin–orbit coupling, with a core electron lifted to the Fermi level on one atom in a supercell of 32 atoms, and the valence electrons relaxed (ΔSCF). Our own script subtracts the reference crystal's result", "program": "VASP 6.6.1, with our DFT code and pydefect 0.10.1 for a charged supercell's images", "known_error": "In our tests on 43 lines of metals it missed the measured shifts by 0.3 eV on average, and Pd's and Pt's in intermetallics were about 0.6 too high."}, "notes": ["The reference is counted from its valence band's top, so the shift is higher than it would be from its Fermi level, by up to its gap. The reference's hole is corrected for its periodic images, and that is subtracted with it.", "A positive shift is a higher binding energy than the reference's. The initial-state part is from the level's depth in the ground state, and the screening part is positive where the hole is screened less well than in the reference. Satellites, vibrations and surfaces are left out.", "The level's depth is from the crystal's own cell, and the screening part from two runs of the supercell with the same settings, with the hole and without. There the hole's atom is a species of its own, and the others may have softer PAW files.", "The reference was calculated at its measured structure.", "The remaining notes are on the crystal's structure and ground state.", "A real form can lie above another if it is made at high pressure or temperature. DFT can also misrank two forms, as r²SCAN puts rutile above anatase, and hcp Co above bcc."], "caution": "The crystal's structure or ground state is in some doubt; see the notes after the results.", "structure": {"cell": {"a": 5.619}, "sites": [["Ge", "4a", 0, 0, 0], ["Se", "4b", 0.5, 0.5, 0.5]], "relaxed_in": "r²SCAN", "starting_structure": "a calculated one from the Materials Project"}, "values": {"binding_energy_from_the_fermi_level_eV": 30.35, "binding_energy_shift_eV": 0.99, "initial_state_part_eV": 1.11, "screening_part_eV": -0.11, "counted_from": "the Fermi level", "reference_counted_from": "the valence band's top"}, "ground_state": {"method": "r²SCAN", "program": "our DFT code", "energy_above_hull_meV_per_atom": 100, "magnetic_order": "none"}, "notes_on_the_results": {"notes": ["Its levels on this mesh of k-points leave a gap of 0.4 eV, in whose middle the Fermi level is taken to lie.", "The remaining notes are on the crystal's structure and ground state.", "Another structure of this formula, one from Alexandria in space group R-3m, whose strongest bonds, judged by their lengths, form layers, lies 97 meV per atom below the crystal.", "The ground state's bands, in r²SCAN, touch or overlap only slightly, and that functional can close a real gap."]}, "run_times": {"this_property": ["Our DFT code, r²SCAN DFPT permittivity and Born charges with their ground state (2 atoms, 9×9×9 k-mesh, 9×9×9 k-mesh for the density and further k-points of its own for the field's response): 6 s on 4 vCPUs (AMD EPYC).", "pydefect, image-charge correction: 3 s on 4 vCPUs (AMD EPYC).", "Its runs, timed or not, include those on its reference."]}}